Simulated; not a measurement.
{"formula": "Sr3Zn3Ga8", "space_group": "Immm", "property": "Bader charges", "method": {"name": "r²SCAN, with Bader's analysis of the density", "program": "our DFT code", "known_error": "In our tests on over 100 crystals, our DFT code's and VASP's mean charges of an element differed by 0.01 e in the median, and by about 0.3 e at most, in perchlorates, where our DFT code's match a calculation with all the electrons."}, "notes": ["Sites are numbered by element in the order of the structure's list, and are given only where an element's atoms differ by 0.05 e or more.", "A Bader charge is not an oxidation state: in a salt it's usually smaller, and in an alloy it also counts how the atoms share the space.", "Our own script averages the atoms' charges, and gives any maximum of the density on a bond between two like atoms of a non-metal or metalloid to those atoms.", "Electrons between the atoms, as in an electride, count as an atom's unless the density has a maximum there."], "values": {"mean_charges_e": {"Sr": 1.31, "Zn": -0.14, "Ga": -0.44}, "charges_of_unlike_sites_e": {"Ga1": -0.4, "Ga2": -0.48}, "mean_basin_volumes_Å3": {"Sr": 18.3, "Zn": 19.0, "Ga": 21.8}}, "structure": {"cell": {"a": 4.439, "b": 9.781, "c": 13.189}, "sites": [["Sr", "2a", 0, 0, 0], ["Sr", "4i", 0, 0, 0.3043], ["Zn", "2d", 0.5, 0, 0.5], ["Zn", "4h", 0, 0.197, 0.5], ["Ga", "8l", 0, 0.2789, 0.1443], ["Ga", "8l", 0, 0.364, 0.3422]], "relaxed_in": "r²SCAN", "starting_structure": "a calculated one from the Alexandria database"}, "ground_state": {"method": "r²SCAN", "program": "our DFT code", "energy_above_hull_meV_per_atom": 81, "magnetic_order": "none"}, "run_times": {"this_property": ["Our DFT code, r²SCAN single point with Bader charges (14 atoms, 324 k-points): 17 s on 16 vCPUs (AMD EPYC)."]}}